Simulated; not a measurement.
{"formula": "La4PtSn8", "space_group": "Pmm2", "property": "Mössbauer parameters", "of": {"nucleus": "119Sn"}, "method": {"name": "r²SCAN", "program": "dft", "known_error": "In our tests its isomer shifts missed 27 measured ones by 0.12 mm/s on average, and its splittings were typically a quarter off, and too large for tin(II)."}, "notes": ["The parameters are for atoms at rest. Velocities are for the γ ray of 23.87 keV. The splitting has the sign of eQVzz, for the excited level's tabulated quadrupole moment Q of −132 mb (Stone, IAEA, INDC(NDS)-0833, 2021). A site's number counts its element's sites in the structure's order.", "The isomer shift is against CaSnO₃ or SnO₂, from the density at the nucleus by a straight line that is fitted to the measured shifts of 27 sites. How well it ranks similar crystals hasn't been tested.", "Spin–orbit coupling is left out, which can move the gradients at and beside Pt and Sn. In our tests it moved some heavy elements' by next to nothing, and Bi's in Bi₂Se₃ by over half.", "Where the asymmetry is near 1, the signs and Vzz's axis say little."], "structure": {"cell": {"a": 4.501, "b": 4.572, "c": 18.126}, "sites": [["La", "1a", 0, 0, 0], ["La", "1b", 0, 0.5, 0.4939], ["La", "1c", 0.5, 0, 0.2069], ["La", "1d", 0.5, 0.5, 0.7092], ["Pt", "1a", 0, 0, 0.7853], ["Sn", "1a", 0, 0, 0.3542], ["Sn", "1a", 0, 0, 0.641], ["Sn", "1b", 0, 0.5, 0.1589], ["Sn", "1b", 0, 0.5, 0.8649], ["Sn", "1c", 0.5, 0, 0.5404], ["Sn", "1c", 0.5, 0, 0.8652], ["Sn", "1d", 0.5, 0.5, 0.0546], ["Sn", "1d", 0.5, 0.5, 0.3465]], "relaxed_in": "r²SCAN", "starting_structure": "a calculated one from the Alexandria database"}, "values": {"sites": {"Sn1": {"isomer_shift_mm_per_s": 2.25, "quadrupole_splitting_mm_per_s": 1.86, "Vzz_1e21_V_per_m2": -22.3, "asymmetry": 0.1, "Vzz_axis": "along c"}, "Sn2": {"isomer_shift_mm_per_s": 1.81, "quadrupole_splitting_mm_per_s": 0.64, "Vzz_1e21_V_per_m2": -7.13, "asymmetry": 0.7, "Vzz_axis": "along b"}, "Sn3": {"isomer_shift_mm_per_s": 2.22, "quadrupole_splitting_mm_per_s": 1.61, "Vzz_1e21_V_per_m2": -17.6, "asymmetry": 0.81, "Vzz_axis": "along b"}, "Sn4": {"isomer_shift_mm_per_s": 2.02, "quadrupole_splitting_mm_per_s": 1.92, "Vzz_1e21_V_per_m2": 20.2, "asymmetry": 0.98}, "Sn5": {"isomer_shift_mm_per_s": 2.25, "quadrupole_splitting_mm_per_s": 1.57, "Vzz_1e21_V_per_m2": -18.3, "asymmetry": 0.46, "Vzz_axis": "along b"}, "Sn6": {"isomer_shift_mm_per_s": 2.01, "quadrupole_splitting_mm_per_s": -2.11, "Vzz_1e21_V_per_m2": 23.5, "asymmetry": 0.72, "Vzz_axis": "along b"}, "Sn7": {"isomer_shift_mm_per_s": 2.16, "quadrupole_splitting_mm_per_s": 1.46, "Vzz_1e21_V_per_m2": -16.1, "asymmetry": 0.77, "Vzz_axis": "along b"}, "Sn8": {"isomer_shift_mm_per_s": 2.24, "quadrupole_splitting_mm_per_s": 2.01, "Vzz_1e21_V_per_m2": -24.2, "asymmetry": 0.09, "Vzz_axis": "along c"}}, "mean_isomer_shift_mm_per_s": 2.12}, "ground_state": {"method": "r²SCAN", "program": "dft", "energy_above_hull_meV_per_atom": 22, "magnetic_order": "none"}, "notes_on_the_results": {"notes": ["At Sn4 the asymmetry is so near 1 that the quadrupole splitting and Vzz have no sign.", "By Löwdin's projections, Sn1's valence shell holds 1.48 s and 2.61 p electrons, of which the p orbital along the axis of Vzz holds 1.06 electrons, and the two across it 0.77 each on average; Sn6's valence shell holds 1.43 s and 2.73 p electrons, of which the p orbital along the axis of Vzz holds 0.75 electrons, and the two across it 0.99 each on average; Sn8's valence shell holds 1.49 s and 2.62 p electrons, of which the p orbital along the axis of Vzz holds 1.08 electrons, and the two across it 0.77 each on average. These counts move charge from anions to cations, so they compare only between sites with like neighbours, and to about 0.03 electron. In our tests such counts followed large changes of a gradient, but not always those of about 10%. In a few test crystals an s electron was worth about +3.6 mm/s of shift, and a p electron −0.4."]}, "run_times": {"this_property": ["r²SCAN single point with electric field gradients, 2 runs (13 atoms): 23 s (224 k-points) and 38 s (504 k-points) on 16 vCPUs (AMD EPYC).", "r²SCAN single point (13 atoms, 224 k-points): 28 s on 16 vCPUs (AMD EPYC).", "Together these used 24 vCPU-minutes."]}}